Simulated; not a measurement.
{"formula": "CrRh5Pt2", "space_group": "I4/mmm", "property": "magnetic moments under pressure", "method": {"name": "r²SCAN, from cells of slightly less and more volume with the shape and atoms relaxed, at 0 K", "program": "dft", "known_error": "In our tests of r²SCAN on three strongly magnetic metals, the net moment's fall with pressure was within 12% of the measured one in two of them, but three times too small in YFe₂, and in 29 crystals whose d ln m/d ln V was 1 or more, another meta-GGA found no magnetic order in half, and typically differed by a factor of two in the rest."}, "notes": ["The values leave out spin–orbit coupling.", "The remaining notes are on the crystal's structure and ground state.", "r²SCAN puts the magnetic metals Cr, Fe and Co too low in energy beside many of their compounds, so one that has been made can seem unstable, most of all where that element is among its competing phases.", "r²SCAN can give a metal moments that are too large, or that the real one lacks, and can choose the wrong order."], "values": {"log_moment_slope_with_log_volume": 2.82, "hydrostatic_bulk_modulus_GPa": 252}, "structure": {"cell": {"a": 3.812, "c": 15.423}, "sites": [["Cr", "2a", 0, 0, 0], ["Rh", "2b", 0, 0, 0.5], ["Rh", "8g", 0, 0.5, 0.1196], ["Pt", "4e", 0, 0, 0.2516]], "relaxed_in": "r²SCAN", "starting_structure": "a calculated one from the Alexandria database"}, "ground_state": {"method": "r²SCAN", "program": "dft", "energy_above_hull_meV_per_atom": 35, "magnetic_order": "ferrimagnetic"}, "notes_on_the_results": {"notes": ["With 2% less and more volume (steps of 0.02 in ln V), and the shape and atoms relaxed, in the same magnetic order, the pressure changes by +5.31 and −4.77 GPa, which is a bulk modulus of 252 GPa. Each 1% of volume changes a by 0.32% and c by 0.35%.", "The integral of the spin density's size, which is 0.63 μB per atom, changes by −5.60% when squeezed and by +5.70% when stretched, so d ln m/d ln V is 2.82. The net moment changes by +0.055 and −0.066 μB per formula unit."]}, "run_times": {"this_property": ["r²SCAN relaxation in a fixed cell, 5 runs (8 atoms, 800 k-points, spin-polarised): from 10 s (2 steps) to 17 s (3 steps) on 16 vCPUs (AMD EPYC), summing to 75 s."]}}